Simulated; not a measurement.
{"formula": "CaB2C2", "space_group": "I4/mcm", "property": "doping limits", "method": {"name": "r²SCAN supercells of the charged native defects, at one k-point, corrected for their size, and set against HSE06's band edges", "program": "VASP 6.6.1, with our DFT code for the band edges and the permittivity, and pydefect 0.10.1 for the correction", "known_error": "Where two crystals' limits differed by 0.75 eV or more, the one with the lower value had reached the higher measured carrier density in 26 of 26 p-type pairs, mostly against three oxides, and 36 of 47 n-type ones, and in wide gaps the limits can be too hopeful by 0.7 eV or more."}, "notes": ["The limits are from vacancies of Ca, B and C; interstitial Ca, B and C; the antisites C on Ca, C on B, Ca on C and B on C. Net charges are in brackets, with any spin. With its electrons paired, each is taken at its usual charges, or, if it has none, at growing charges of both signs, up to one that is too great for it, and beyond 4 only as far as its ions' full charges lead. Unpaired electrons are tried where one of those states has a level for them. A listed state needn't be the defect's stable one anywhere in the gap, and at a high charge may include carriers that the host traps beside it. The supercell has 80 atoms, and its images lie 10.6 Å apart. There, at one mean-value k-point, away from Γ, VASP relaxed 63 defect structures with PBEsol, and then, with r²SCAN, each defect's best at each charge that it held. A relaxation stops, often at its first step in the second functional, once it is predicted to gain under 4 meV more in the first or 8 meV in the second, and that gain is counted. One that runs out of steps may have up to 50 meV left. The size correction (after Kumagai and Oba) uses a static permittivity of 16 to 20 by axis.", "A limit is the Fermi level at which the first of these native defects costs nothing, and says nothing of whether a dopant dissolves or is shallow."], "structure": {"cell": {"a": 5.346, "c": 7.391}, "sites": [["Ca", "4a", 0, 0, 0.25], ["B", "8h", 0.1385, 0.6385, 0], ["C", "8h", 0.3404, 0.8404, 0]], "relaxed_in": "r²SCAN", "starting_structure": "a calculated one from the Materials Project"}, "values": {"host_band_gap_eV": 1.0, "p_type_limit_above_valence_band_eV": -0.2, "n_type_limit_below_conduction_band_eV": -1.95, "growth_for_these_limits": "the best for each doping"}, "ground_state": {"method": "r²SCAN", "program": "our DFT code", "energy_above_hull_meV_per_atom": 0, "magnetic_order": "none"}, "notes_on_the_results": {"notes": ["Aligned by the mean electrostatic potential, HSE06's valence-band top lies 0.26 eV below r²SCAN's, and its conduction-band bottom 0.05 eV above r²SCAN's, whose gap is 0.68 eV with the supercell's settings. The chemical potentials are bounded by the crystal's competing phases, calculated in our DFT code with r²SCAN at 0 K. Any lower form of its own formula is ignored.", "p-type limit: −0.20 eV, counted from the valence-band top into the gap, and so inside the band. Only with the Fermi level there would the C vacancy (4+) and C on B (+) cost nothing. By HSE06's edges that is too near the edge to tell whether p-type doping is hindered. This is in the growth that favours p-type doping most, with chemical potentials, counted from the elements at 0 K, of −0.50 eV for Ca, −0.47 eV for B and −0.36 eV for C, in equilibrium with solid CaB₆ from the Materials Project.", "In that growth, with the Fermi level at the valence-band top, the formation energies, in the order in which the donors would pin it, are 0.80 eV for the C vacancy (4+), 0.20 eV for C on B (+), 0.84 eV for the C vacancy (3+, spin 1/2), 0.77 eV for the C vacancy (2+), 1.21 eV for interstitial B (3+), 4.19 eV for Ca on C (6+), 3.94 eV for Ca on C (5+, spin 1/2), 3.70 eV for Ca on C (4+), 2.01 eV for interstitial Ca (2+), 4.83 eV for interstitial C (4+), 3.87 eV for Ca on C (3+, spin 1/2), 4.19 eV for interstitial C (3+, spin 1/2), 3.97 eV for interstitial C (2+), 4.34 eV for Ca on C (2+), 6.15 eV for C on Ca (2+), 3.77 eV for interstitial C (+, spin 1/2) and 6.95 eV for C on Ca (+, spin 1/2). Where a defect costs more at a greater charge, by these energies it never takes that charge with the Fermi level in the gap. Around the C vacancy (4+), its 3 nearest B (at first 1.53 to 1.60 Å away) move about 0.35 Å outwards.", "n-type limit: −1.95 eV, counted from the conduction-band bottom into the gap, and so inside the band. Only with the Fermi level there would the B vacancy (3−) and interstitial C (4−) cost nothing. This is in the growth that favours n-type doping most, with chemical potentials, counted from the elements at 0 K, of −0.42 eV for Ca, −0.49 eV for B and −0.38 eV for C, in equilibrium with solid CaB₆ from the Materials Project.", "In that growth, with the Fermi level at the conduction-band bottom, the formation energies, in the order in which the acceptors would pin it, are 5.84 eV for the B vacancy (3−), 7.79 eV for interstitial C (4−), 1.96 eV for B on C (−), 3.93 eV for the Ca vacancy (2−), 4.10 eV for interstitial C (2−), 9.03 eV for C on Ca (4−), 8.34 eV for C on Ca (3−, spin 1/2), 3.88 eV for interstitial C (−, spin 1/2), 7.99 eV for C on Ca (2−), 4.20 eV for the B vacancy (−, spin 1) and 8.12 eV for C on Ca (−, spin 1/2). Where a defect costs more at a greater charge, by these energies it never takes that charge with the Fermi level in the gap. Around the B vacancy (3−), its 3 nearest C (at first 1.53 to 1.60 Å away) move about 0.15 Å outwards.", "C on Ca (4+) and C on Ca (3+) are left out, since each doesn't hold that charge here, and takes electrons from the valence band or from distant atoms. The C vacancy (4−), the C vacancy (2−), the C vacancy (3−), the C vacancy (−), the B vacancy (2−), interstitial C (3−), C on Ca (6−), C on Ca (5−), Ca on C (2−) and Ca on C (−) are left out, since each doesn't hold that charge here, and gives electrons to the conduction band or to distant atoms. Whether a defect holds a charge was tested only in PBEsol or r²SCAN, so a state that is left out might be held with the Fermi level between r²SCAN's band edge and HSE06's. Both limits lie beyond r²SCAN's own band edges, so such a state could pin the Fermi level sooner. A hole or an electron in a wide orbital that is made of a band's own states is taken to move with that band's edge from r²SCAN to HSE06. The formation energies above include that change, which is 0.51 eV for interstitial C (2+), 0.51 eV for interstitial C (4+), 0.26 eV for interstitial C (+, spin 1/2), 0.05 eV for C on Ca (+, spin 1/2), 0.11 eV for the B vacancy (3−), 0.11 eV for interstitial C (2−), 0.22 eV for interstitial C (4−), 0.11 eV for C on Ca (4−) and 0.05 eV for C on Ca (3−, spin 1/2). Far inside a band, a charge state that wasn't calculated can form first. So may one that the defect doesn't hold at the band's edge. Such a limit can therefore be too hopeful, by up to about 1 eV.", "The remaining notes are on the crystal's structure and ground state.", "At its size, the gap in r²SCAN is typically 20 to 40% too narrow, by our tests, and can be under half the real one."]}, "run_times": {"this_property": ["Our DFT code, r²SCAN single point (10 atoms, 5×5×5 k-mesh): 6 s on 4 vCPUs (AMD EPYC).", "Our DFT code, HSE06 single point with band energies (10 atoms, 5×5×5 k-mesh, bands at 6 k-points): 40 s on 16 vCPUs (AMD EPYC).", "Our DFT code, r²SCAN single point with band energies (10 atoms, 6×6×6 k-mesh, bands at 4 k-points): 8 s on 4 vCPUs (AMD EPYC).", "Our DFT code, r²SCAN DFPT Γ-point phonons, permittivity and Born charges with their ground state (10 atoms, 192 k-points, 9×9×9 k-mesh for the density and further k-points of its own for the field's response): 22 s on 16 vCPUs (AMD EPYC).", "pydefect, finite-size charge corrections, 92 runs: 2 to 3 s each on 4 vCPUs, summing to 3.4 min.", "Its runs, timed or not, include those on the perfect crystal, and any on an element, but not those behind its hull of competing phases."]}}